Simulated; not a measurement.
{"formula": "K2Cu2HfS4", "space_group": "C2/m", "property": "band gap", "method": {"name": "HSE06, without phonons or spin–orbit coupling, but for the values that name the coupling", "program": "dft", "known_error": "In our tests on nine compounds of Cu with an early transition metal, HSE06 was usually too wide, by 0.3 eV on average, and in two such oxides of Ag it was within 0.25."}, "notes": ["The change that spin–orbit coupling makes to the gap is from HSE06 made self-consistent with it."], "structure": {"cell": {"a": 13.888, "b": 3.781, "c": 7.462, "beta": 109.17}, "sites": [["K", "4i", 0.1361, 0, 0.5627], ["Cu", "4i", 0.3191, 0, 0.0132], ["Hf", "2a", 0, 0, 0], ["S", "4i", 0.1937, 0, 0.1769], ["S", "4i", 0.4825, 0, 0.225]], "relaxed_in": "r²SCAN", "starting_structure": "a calculated one, made by putting other elements into a structure from the Materials Project or the Crystallography Open Database and relaxing it with the learned potential PET-OMat"}, "values": {"band_gap_eV": 0.96, "gap_type": "direct", "valence_top_at": "Γ", "conduction_bottom_at": "Γ", "least_direct_gap_eV": 0.96, "band_gap_with_spin_orbit_eV": 0.97, "least_direct_gap_with_spin_orbit_eV": 0.97}, "ground_state": {"method": "r²SCAN", "program": "dft", "energy_above_hull_meV_per_atom": 0, "band_gap_eV": 0.28, "band_gap_with_spin_orbit_eV": 0.28, "magnetic_order": "none"}, "notes_on_the_results": {"notes": ["The coupling changes the ground state's gap by at most a third, and on average narrows its direct gaps by under a third of the least one, so the bands are taken not to be inverted by it."]}, "run_times": {"this_property": ["HSE06 single point with band energies, 4 runs (9 atoms): from 9 s (60 k-points, bands at 3 k-points) to 26 s (60 k-points, bands at 5 k-points) on 16 vCPUs, summing to 61 s.", "HSE06 single point, 2 runs (9 atoms): 15 s (96 k-points) and 18 s (60 k-points) on 16 vCPUs.", "HSE06+SOC single point (9 atoms, 60 k-points): 2.3 min on 16 vCPUs (Intel Xeon).", "HSE06+SOC single point with band energies (9 atoms, 60 k-points, bands at 5 k-points): 2.8 min on 16 vCPUs (Intel Xeon).", "Together these used 1.8 vCPU-hours."]}}